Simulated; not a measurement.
{"formula": "Ba2Zn15Al2", "space_group": "R-3m", "property": "optical response and colour of a metal", "method": {"name": "r²SCAN", "program": "dft", "known_error": "In our tests on 21 metals, its reflectance near 633 nm missed the measured one by 4 percentage points in the median, but by 19 to 28 in copper, TiN and AuAl₂, and in an earlier test by 38 in VN."}, "notes": ["The spectrum is that of independent particles, without local fields or spin–orbit coupling. The free electrons' damping isn't calculated, but taken as 0.1 eV. The transitions between bands are smeared by 0.1 eV, and their lifetimes, which would smooth peaks and dips, are left out.", "A reflectance is a flat surface's at normal incidence, and the colour is that of its mirror reflection in daylight. They and ε are means over polarisations. The film is free-standing and has that mean ε, and the sunlight is AM1.5G. The sphere is far smaller than the wavelength, and a value for a range is a mean over photon energy.", "The lowest plasmon is taken as the first energy at which ε₁ rises through zero with an ε₂ under 2, or under 5 if that zero is sharp. The strongest peak of energy loss can lie far higher. Over 8 eV ε₁ often grazes zero, so the plasmon can be many eV wide, and another zero could have counted. Its energy hasn't been tested against measurement."], "structure": {"cell": {"a": 9.26, "c": 13.46}, "sites": [["Ba", "6c", 0, 0, 0.3409], ["Zn", "9d", 0.5, 0, 0.5], ["Zn", "18f", 0.2842, 0, 0], ["Zn", "18h", 0.167, 0.833, 0.4925], ["Al", "6c", 0, 0, 0.0979]], "relaxed_in": "r²SCAN", "starting_structure": "a calculated one from the Alexandria database"}, "values": {"unscreened_plasma_energy_of_free_electrons_eV": 3.52, "least_unscreened_plasma_energy_over_polarisations_eV": 3.3, "polarisation_of_plasmon_and_onset": "along c", "lowest_plasmon_eV": 11.62, "interband_onset_eV": null, "reflectance_percent": {"450 nm": 74, "550 nm": 74, "633 nm": 73, "650 nm": 72}, "permittivity_at_633_nm": {"ε1": -19, "ε2": 44}, "interband_ε2": {"0.5 eV": 99, "0.75 eV": 76, "1 eV": 62, "1.25 eV": 55, "1.5 eV": 52, "2 eV": 41, "3 eV": 13, "5 eV": 3.5}, "plasmonic_quality_−ε1/ε2_at_633_nm": 0.44, "colour_CIELAB": {"L*": 89, "a*": 0, "b*": 0, "C*": 0}, "sunlight_absorbed_by_an_opaque_piece_percent": 28, "daylight_through_a_10_nm_film_percent": 11, "width_of_hyperbolic_range_eV": 0.0, "absorption_of_a_small_sphere_in_water_um2_per_um3": {"400 to 700 nm": 8.2, "700 to 1350 nm": 2.7}, "mean_interband_ε2_from_800_to_2500_nm": 66}, "ground_state": {"method": "r²SCAN", "program": "dft", "energy_above_hull_meV_per_atom": 62, "magnetic_order": "none"}, "notes_on_the_results": {"notes": ["The free electrons' plasma energy is 3.52 eV (3.3 across c and 3.9 along c). The plasmon is given for light polarised along c, where the crystal conducts best. With the transitions between bands, the lowest plasmon lies at 11.62 eV, where that polarisation's ε₁ rises through zero and ε₂, with the free electrons' part, is 0.66.", "For light polarised along c, the ε₂ of the transitions between bands is already over 1 at 0.3 eV, the lowest energy that is looked at, so no onset is given. A clear window, in which it stays under 1 just above the plasmon, is looked for only where the plasmon lies under 5 eV.", "The absorption of a small sphere of it in water has no strong, clear peak between 0.5 and 5 eV, but rises to 106 μm² per μm³ by 5 eV. The sphere's plasmon needs ε₁ near −3.5 and a small ε₂.", "From 0.53 eV to 1.38 eV, ε₁ is negative for one polarisation and positive for another, and that is the widest of several such stretches. But to count as hyperbolic it has to be larger in size than ε₂ in both, and no such range is 0.05 eV wide. Within that stretch it comes nearest at 0.70 eV, where ε is 7.9 + 81i across c and −11 + 87i along c."]}, "run_times": {"this_property": ["r²SCAN single point with independent-particle optics (19 atoms, 200 k-points, 212 bands, k·p interpolation between the k-points): 4.1 min on 4 vCPUs (Intel Xeon)."]}}